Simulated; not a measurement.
{"formula": "ZrFe10Si2", "space_group": "Immm", "property": "magnetocrystalline anisotropy and orbital moments", "method": {"name": "r²SCAN with spin–orbit coupling, in the projected form, by second variation, summed by tetrahedra, without the spins' canting", "program": "dft", "known_error": "On 20 ferromagnetic metals in our tests, given their measured structures and orders, it had the measured easy direction for 16 and the anisotropy constant within a factor of two for 10, but another order can reverse its sign. r²SCAN has no unique form for spins that can tilt. On 60 random magnets with small cells, in the DFT code but with smearing, older PAW data and coarser k-meshes, the spin–orbit part in its multicollinear form, which we trust less, differed from the projected form's by a median of 21%, and had the other sign for 6."}, "notes": ["The anisotropy field is 2K/M, the magnetic hardness is √(K/μ₀M²), and the bound on the energy product is for a coercivity as large as that field.", "The anisotropy is for 0 K, and includes the dipolar energy. We haven't tested the orbital moments against measurements.", "An element's sites are numbered as they come in the structure.", "The remaining notes are on the crystal's structure and ground state.", "r²SCAN puts the magnetic metals Cr, Fe and Co too low in energy beside many of their compounds, so one that has been made can seem unstable, most of all where that element is among its competing phases.", "r²SCAN can give a metal moments that are too large, or that the real one lacks, and can choose the wrong order."], "structure": {"cell": {"a": 4.745, "b": 8.249, "c": 8.304}, "sites": [["Zr", "2a", 0, 0, 0], ["Fe", "4g", 0, 0.3535, 0], ["Fe", "4h", 0, 0.2977, 0.5], ["Fe", "4i", 0, 0, 0.3583], ["Fe", "8k", 0.25, 0.25, 0.25], ["Si", "4j", 0.5, 0, 0.229]], "relaxed_in": "r²SCAN", "starting_structure": "a calculated one, made by putting other elements into a structure from the Materials Project or the Crystallography Open Database and relaxing it with the learned potential PET-OMat"}, "values": {"anisotropy_constant_MJ_per_m3": 0.17, "anisotropy_energy_meV_per_magnetic_atom": 0.018, "easy_axis": "b", "hard_axis": "c", "direction_is_clear_of_the_k_point_error": true, "anisotropy_field_T": 0.26, "magnetic_hardness_parameter": 0.28, "bound_on_the_energy_product_kJ_per_m3": 295, "spin_magnetisation_T": 1.69, "orbital_moments_μB": {"spins along b": {"Zr": -0.018, "Fe1": 0.051, "Fe2": 0.058, "Fe3": 0.054, "Fe4": 0.045, "Si": -0.001}, "spins along a": {"Zr": -0.021, "Fe1": 0.057, "Fe2": 0.05, "Fe3": 0.054, "Fe4": 0.043, "Si": -0.003}}}, "ground_state": {"method": "r²SCAN", "program": "dft", "energy_above_hull_meV_per_atom": 37, "magnetic_order": "ferrimagnetic"}, "notes_on_the_results": {"notes": ["Spin–orbit coupling is added to the collinear state by second variation. In r²SCAN the spin moments within atomic spheres are Zr −0.57, Fe1 2.77, Fe2 2.59, Fe3 2.83, Fe4 2.36, Si −0.10 μB. The magnetic atoms are taken to be those of Fe1, Fe2, Fe3 and Fe4.", "The easiest direction is b. Spins along a cost 0.0177 meV per magnetic atom more, and along c, the hardest, 0.0197. The barrier between the first two is K = 0.174 MJ/m³, to within about 0.012 from the k-points and how they are summed.", "In meV per magnetic atom, the energy along a less that along b is made of +0.0387 from spin–orbit coupling in second variation with smearing, +0.0024 from removing the smearing and −0.0234 from the dipolar fields between the atoms (without a sample's shape). Half the change in each element's spin–orbit energy is Zr +0.0058, Fe +0.0308, Si +0.0005. That splits what two elements cause together equally between them, and would add up to the first part if second order were exact.", "Orbital moments are means over a site's atoms, projected on orthogonalised (Löwdin) atomic orbitals, in second variation, and positive where parallel to the atom's spin.", "The dipolar part is summed over the spin density of the run without spin–orbit coupling. It leaves out each atom's field on itself, taking an atom to be all the points that lie nearest to it.", "In its projected form, r²SCAN sees the spin density only along the direction that is being tested, so a tilt of the spins away from that direction has no exchange field. Symmetry lets the spins cant when they lie along some of these directions. The projected form leaves out the energy of that canting, which can exceed the whole anisotropy, and reverse its sign.", "The finest k-mesh has 3,000 points. The directions' energies are summed on it by tetrahedra, which have no smearing but converge more slowly with the k-mesh. The density, the spin and orbital moments and the elements' shares have a Gaussian smearing of 0.1 eV. The PAW data and the cutoff, of 561 eV, are the defaults of the DFT code."]}, "run_times": {"this_property": ["r²SCAN single point (13 atoms, 375 k-points, spin-polarised): 29 s on 8 vCPUs (Intel Xeon).", "NumPy and SciPy, dipolar sum over the spin density: 5 s on 8 vCPUs (Intel Xeon).", "r²SCAN single point with force-theorem magnetic anisotropy, continued from the converged state (13 atoms, 375 k-points, 3,000-point k-mesh for the non-self-consistent bands, spin-polarised): 5.2 min on 8 vCPUs (Intel Xeon).", "Together these used 46 vCPU-minutes."]}}